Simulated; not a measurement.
{"formula": "Li2SnSe3", "space_group": "Cc", "property": "Seebeck coefficient against doping and temperature", "of": {"carriers": "holes"}, "method": {"name": "Boltzmann equation at a constant relaxation time, on HSE06's bands with spin–orbit coupling, as our own script fitted them to its levels and r²SCAN's", "program": "The DFT code and BoltzTraP2 26.3.1", "known_error": "In our only tests with gaps over 1 eV in r²SCAN, on three oxides and TiCoSb, whose gaps reach 2.2 eV, it fell short of all 14 measured coefficients, typically by a third."}, "notes": ["BoltzTraP2 interpolated the bands from 147 k-points that symmetry leaves distinct, and misses further points near the edges by about 1 meV.", "Each mass is that of one parabolic band with as many holes and the same conductivity or Seebeck coefficient.", "The values without an axis are for grains of all orientations side by side. In so low a symmetry the axes are the conductivity's principal ones, which are found anew at each doping and temperature.", "While one sign of carrier conducts, the coefficient depends on how the relaxation time changes with energy, and not on its length. The second set of values has scattering in proportion to the density of states, which in doped crystals missed measurements by more, nearly always falling short, and sometimes had the wrong sign.", "Doping only moves the Fermi level in the static crystal's bands, which is crude at 10²¹ per cm³. Phonon drag and polarons are left out, and whether the crystal can be so doped or so heated isn't calculated.", "The remaining notes are on the crystal's structure and ground state.", "The gap in r²SCAN+rVV10 is typically 20 to 30% too narrow, by our tests."], "values": {"net_doping_per_cm3": [1e+18, 1e+19, 1e+20, 1e+21], "seebeck_coefficient_microvolt_per_K": {"300 K": [494, 300, 132, 53], "600 K": [609, 412, 227, 92], "900 K": [678, 480, 288, 122]}, "seebeck_coefficient_with_scattering_by_density_of_states_microvolt_per_K": {"300 K": [420, 228, 71, 12], "600 K": [525, 329, 145, 24], "900 K": [591, 394, 202, 46]}, "seebeck_coefficient_by_axis_microvolt_per_K": {"best conducting": {"300 K": [488, 294, 123, 47], "600 K": [595, 398, 212, 85], "900 K": [664, 466, 274, 115]}, "second": {"300 K": [507, 313, 150, 60], "600 K": [634, 437, 251, 101], "900 K": [699, 501, 307, 132]}, "third": {"300 K": [512, 318, 155, 61], "600 K": [640, 444, 257, 100], "900 K": [703, 505, 310, 131]}}, "conductivity_over_relaxation_time_1e18_per_ohm_m_s": {"300 K": [0.032, 0.31, 2.7, 17], "600 K": [0.024, 0.23, 2.2, 15], "900 K": [0.018, 0.18, 1.7, 13]}, "conductivity_over_relaxation_time_by_axis_1e18_per_ohm_m_s": {"best conducting": {"300 K": [0.068, 0.67, 5.5, 27], "600 K": [0.047, 0.46, 4.2, 25], "900 K": [0.034, 0.33, 3.2, 22]}, "second": {"300 K": [0.016, 0.16, 1.5, 13], "600 K": [0.014, 0.14, 1.4, 12], "900 K": [0.012, 0.12, 1.2, 10]}, "third": {"300 K": [0.011, 0.11, 1.0, 10], "600 K": [0.01, 0.1, 1.0, 9.1], "900 K": [0.009, 0.09, 0.89, 7.6]}}, "fermi_level_below_the_valence_band_top_eV": {"300 K": [-0.08, -0.02, 0.06, 0.23], "600 K": [-0.24, -0.12, 0.01, 0.21], "900 K": [-0.42, -0.24, -0.06, 0.17]}, "conductivity_mass_in_electron_masses": {"300 K": [0.88, 0.9, 1.1, 1.7], "600 K": [1.2, 1.2, 1.3, 1.8], "900 K": [1.5, 1.5, 1.6, 2.1]}, "seebeck_mass_in_electron_masses": {"300 K": [1.0, 1.0, 1.1, 1.8], "600 K": [1.2, 1.2, 1.3, 1.6], "900 K": [1.4, 1.4, 1.4, 1.5]}, "highest_power_factor_over_relaxation_time_1e10_W_per_m_K2_s": {"300 K": 4.9, "600 K": 14, "900 K": 21}, "doping_at_that_power_factor_per_cm3": {"300 K": 8e+20, "600 K": 5e+20, "900 K": 6e+20}, "seebeck_coefficient_at_that_power_factor_microvolt_per_K": {"300 K": 58, "600 K": 124, "900 K": 160}, "with_a_coefficient_of_at_least_100_microvolt_per_K": {"highest_power_factor_over_relaxation_time_1e10_W_per_m_K2_s": {"300 K": 4.7}, "doping_at_that_power_factor_per_cm3": {"300 K": 9e+19}, "seebeck_coefficient_at_that_power_factor_microvolt_per_K": {"300 K": 139}}, "gap_of_these_bands_eV": 2.13}, "structure": {"cell": {"a": 12.522, "b": 7.21, "c": 7.826, "beta": 120.98}, "sites": [["Li", "4a", 0, 0.0658, 0], ["Li", "4a", 0.1739, 0.4123, 0.5264], ["Sn", "4a", 0.3172, 0.0852, -0.0068], ["Se", "4a", 0.1235, 0.0972, 0.3746], ["Se", "4a", 0.2921, 0.4174, 0.897], ["Se", "4a", 0.4575, 0.0797, 0.3828]], "relaxed_in": "r²SCAN+rVV10", "starting_structure": "a measured one from the Crystallography Open Database"}, "ground_state": {"method": "r²SCAN+rVV10", "program": "dft", "energy_above_hull_meV_per_atom": 0, "magnetic_order": "none"}, "notes_on_the_results": {"notes": ["The bands are r²SCAN's, corrected by a fit to HSE06's own levels at 37 k-points. Near the edges the fit misses a point that is left out of it by about 2 meV, on average.", "The bands have a gap of 2.13 eV, against a gap of 1.64 eV in r²SCAN with spin–orbit coupling.", "Within 0.3 eV of their top, the valence bands have maxima at Γ (one valley) and at Γ (one valley, 0.17 eV lower).", "The highest power factor is sought among the dopings of 10¹⁷ to 10²¹ per cm³ that give the coefficient the carriers' own sign, and leave the Fermi level within 0.5 eV of the gap. At 300 K its coefficient is under 100 μV/K in size, so the carriers' own conduction of heat would leave a poor thermoelectric."]}, "run_times": {"this_property": ["r²SCAN single point, 2 runs (12 atoms): 12 s (36 k-points) and 18 s (5×5×5 k-mesh) on 4 vCPUs (AMD EPYC 9R45).", "r²SCAN single point with band energies, 2 runs (12 atoms, 36 k-points): 23 s (bands at 5 k-points) and 43 s (bands at 75 k-points) on 4 vCPUs (Intel Xeon).", "r²SCAN+SOC single point with band energies, 4 runs (12 atoms, 36 k-points): from 9 s (bands at 7 k-points) to 69 s (bands at 106 k-points) on 16 vCPUs, summing to 2.5 min.", "Gaussian-process model of a hybrid's correction to the bands, 3 runs: 1 to 2 s each on 4 vCPUs (Intel Xeon), summing to 5 s.", "HSE06+SOC single point with band energies, 2 runs (12 atoms, 16 k-points, light settings): 2.2 min (bands at 12 k-points) and 4.2 min (bands at 18 k-points) on 16 vCPUs.", "BoltzTraP2, band interpolation and Boltzmann transport (12 atoms, 18 bands, 147 irreducible k-points): 6 s on 4 vCPUs (Intel Xeon).", "BoltzTraP2, band interpolation and search for valleys (12 atoms, 18 bands, 147 irreducible k-points): 3 s on 4 vCPUs (Intel Xeon).", "Together these used 2.5 vCPU-hours."]}}